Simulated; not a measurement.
{"formula": "C7H15NO10Zn", "space_group": "P-1", "property": "effective masses", "method": {"name": "r²SCAN+rVV10 without spin–orbit coupling or phonons, as the bare bands' conductivity masses, averaged over each edge's carriers at 300 K", "program": "The DFT code and BoltzTraP2 26.3.1"}, "notes": ["A carrier's mass is the harmonic mean over directions.", "The distance to the next band is the least at one k-point, among the states within 0.1 eV of the edge.", "Values are capped at 50 mₑ. A heavier mass is only rough, and the interpolation's noise can make it far too light.", "Coordinates of k are in the reciprocal axes of the conventional cell.", "The remaining notes are on the crystal's structure and ground state.", "In a crystal of molecules, the gap in r²SCAN+rVV10 was typically 35 to 45% narrower than by G₀W₀ in our tests."], "caution": "Some of these results are doubtful; see the notes after them.", "values": {"electron_mass_mₑ": 3.8, "electron_masses_by_direction_mₑ": {"at 2° from [011]": 1.3, "at 18° from [1−11]": 30, "at 7° from the normal to the bc plane": "over 50"}, "electron_density_of_states_mass_mₑ": 8.1, "effective_density_of_conduction_states_at_300_K_per_cm3": 5.8e+20, "conduction_bottom_at": "zone-boundary point k = (0.5, −0.5, 0)", "distance_to_the_next_conduction_band_eV": 0.1, "hole_mass_mₑ": 16, "hole_masses_by_direction_mₑ": {"at 4° from [110]": 7.5, "at 13° from the normal to the ab plane": 23, "at 19° from [1−10]": "over 50"}, "hole_density_of_states_mass_mₑ": 16, "effective_density_of_valence_states_at_300_K_per_cm3": 1.5e+21, "valence_top_at": "zone-boundary point k = (0, 0.5, 0)", "distance_to_the_next_valence_band_eV": 0.01}, "structure": {"cell": {"a": 6.729, "b": 8.153, "c": 11.359, "alpha": 107.75, "beta": 98.26, "gamma": 101.61}, "sites": [["N", "2i", 0.0809, 0.3638, 0.236], ["H", "2i", 0.0152, 0.2666, 0.7622], ["H", "2i", -0.0003, 0.7001, 0.9575], ["H", "2i", -0.001, 0.7193, 0.3717], ["H", "2i", 0.1092, 0.8721, 0.5901], ["H", "2i", 0.2671, 0.555, 0.0325], ["H", "2i", 0.274, 0.7624, 0.1071], ["H", "2i", 0.301, 0.2966, 0.9416], ["H", "2i", 0.3234, 0.0673, 0.8032], ["H", "2i", 0.3358, 0.4151, 0.8553], ["H", "2i", 0.3604, 0.09, 0.2807], ["H", "2i", 0.3536, 0.5074, 0.6889], ["H", "2i", 0.3892, 0.1461, 0.5378], ["H", "2i", 0.4896, 0.3482, 0.1775], ["H", "2i", 0.4918, 0.0517, 0.6222], ["H", "2i", 0.4792, 0.7607, 0.5967], ["Zn", "2i", 0.308, 0.6108, 0.2851], ["C", "2i", 0.0302, 0.7421, 0.8785], ["C", "2i", 0.0534, 0.3158, 0.3366], ["C", "2i", 0.0912, 0.838, 0.6735], ["C", "2i", 0.1753, 0.9013, 0.8979], ["C", "2i", 0.1892, 0.4398, 0.4618], ["C", "2i", 0.2083, 0.9471, 0.7924], ["C", "2i", 0.2844, 0.0247, 0.0294], ["O", "2i", 0.0833, 0.7604, 0.3178], ["O", "2i", 0.169, 0.4021, 0.559], ["O", "2i", 0.2385, 0.3725, 0.9031], ["O", "2i", 0.2922, 0.649, 0.116], ["O", "2i", 0.2674, 0.9687, 0.1201], ["O", "2i", 0.3155, 0.577, 0.4614], ["O", "2i", 0.3822, 0.1797, 0.0406], ["O", "2i", 0.4167, 0.1246, 0.3723], ["O", "2i", 0.4444, 0.1604, 0.6256], ["O", "2i", 0.462, 0.5261, 0.7643]], "relaxed_in": "r²SCAN+rVV10", "starting_structure": "a measured one from the Crystallography Open Database"}, "ground_state": {"method": "r²SCAN+rVV10", "program": "dft", "energy_above_hull_meV_per_atom": 84, "magnetic_order": "none"}, "notes_on_the_results": {"notes": ["Electrons, whose edge lies at the zone-boundary point k = (0.5, −0.5, 0): 1.33 mₑ at 2° from [011], 29.8 at 18° from [1−11] and 61 at 7° from the normal to the bc plane, with a harmonic mean of 3.75. Their density-of-states mass, with all bands and valleys, is 8.11 mₑ. At the edge's own wavevector, the next band lies 0.39 eV higher. Among the states within 0.1 eV of the edge, that vertical distance falls to about 0.10 eV.", "Holes, whose edge lies at the zone-boundary point k = (0, 0.5, 0): 7.51 mₑ at 4° from [110], 22.9 at 13° from the normal to the ab plane and 160 at 19° from [1−10], with a harmonic mean of 16.4. Their density-of-states mass, with all bands and valleys, is 15.5 mₑ. At the edge's own wavevector, the next band lies 0.04 eV lower. Among the states within 0.1 eV of the edge, that vertical distance falls to about 0.01 eV.", "HSE06 puts the valence top at Γ, so the holes' masses may differ from these.", "The remaining notes are on the crystal's structure and ground state.", "Its volume ends 7% smaller than in the measured structure from which it began. The calculation leaves out thermal and zero-point expansion."], "on_the_method": {"known_error": "We have no test on crystals of molecules or on bands as narrow as its electrons' and holes', whose masses depend strongly on the functional, and whose real carriers often hop as small polarons."}}, "run_times": {"this_property": ["r²SCAN+rVV10 single point with band energies, 6 runs (68 atoms, 24 k-points): from 16 s (bands at 2 k-points) to 2.0 min (bands at 320 k-points) on 16 vCPUs, summing to 4.8 min.", "BoltzTraP2, band interpolation and Boltzmann transport (68 atoms, 10 bands, 501 irreducible k-points): 9 s on 4 vCPUs (AMD EPYC).", "Together these used 78 vCPU-minutes."]}}